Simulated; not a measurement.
{"formula": "AgGaTe2", "space_group": "I-42d", "property": "surface energy and band edges", "of": {"face": "(0 0 1)", "terminations": ["2 Te, with AgGa at 1.51 Å beneath it as cut", "AgGa, with 2 Te at 1.51 Å beneath it as cut"]}, "method": {"name": "r²SCAN+rVV10 on a slab", "program": "dft"}, "notes": ["The cut breaks 5.0 Ag–Te (2.77 Å) and 5.0 Ga–Te (2.63 Å) bonds per nm², for the two new faces together.", "The slab's two sides differ, so its energy and stress are their means, and any pair of numbers is in the order of the terminations.", "The slab is bare and stoichiometric. A learned potential (PET-OMat) chose its cut.", "The values leave out spin–orbit coupling.", "The remaining notes are on the crystal's structure and ground state.", "r²SCAN+rVV10 puts Cu's and Ag's filled d levels too high, so such a compound's gap is typically 0.6 to 1.1 eV too narrow, and can close.", "With spin–orbit coupling a gap in r²SCAN+rVV10 is usually too narrow, so it needn't be nearer the real one than the gap without."], "caution": "Some of these results are doubtful; see the notes after them.", "structure": {"cell": {"a": 6.327, "c": 12.05}, "sites": [["Ag", "4a", 0, 0, 0], ["Ga", "4b", 0, 0, 0.5], ["Te", "8d", 0.2684, 0.25, 0.125]], "relaxed_in": "r²SCAN+rVV10", "starting_structure": "a measured one from the Crystallography Open Database", "slab": {"atoms": 32, "thickness_A": 24.1, "surface_cell": {"a": 6.33, "b": 6.33, "gamma": 90.0}}}, "values": {"mean_surface_energy_J_per_m2": null, "ionisation_energy_eV": null, "electron_affinity_eV": null}, "ground_state": {"method": "r²SCAN+rVV10", "program": "dft", "energy_above_hull_meV_per_atom": 0, "magnetic_order": "none"}, "notes_on_the_results": {"notes": ["As cut, the slab has an electric field inside, from a polar cut or from charge that passes between its sides, and it wasn't relaxed. Another termination of this face needn't have one. Such a field tilts a slab's levels, and makes its energy depend on its thickness. So its figures are unreliable, and none is given as a value.", "The remaining notes are on the crystal's structure and ground state.", "Learned potentials relaxed some other structures of this formula and put them higher, and DFT didn't calculate them, so one may still be lower."], "on_the_method": {"known_error": "None applies, since it gives no value."}}, "run_times": {"this_property": ["The learned potential PET-OMat, first guess at the structure, which DFT may not use (8 atoms): 10 s on 4 vCPUs (AMD EPYC).", "The learned potential PET-OMat, screening and relaxations of candidate slabs, 3 runs (at most 128 atoms): from 48 s (1 face) to 4.2 min (13 faces) on 16 vCPUs (AMD EPYC), summing to 6.5 min.", "r²SCAN+rVV10 relaxation in a fixed cell, 6 runs (cell with vacuum): from 99 s (24 atoms, 9 k-points, 5 steps) to 28 min (48 atoms, 8 k-points, 7 steps) on 16 vCPUs, summing to 62 min.", "r²SCAN+rVV10 single point, 14 runs: from 31 s (24 atoms, 9 k-points, cell with vacuum) to 14 min (32 atoms, 81 k-points, cell with vacuum) on 16 vCPUs, summing to 37 min.", "r²SCAN+rVV10 single point, 3 runs (8 atoms): from 18 s (128 k-points) to 28 s (120 k-points) on 4 vCPUs (AMD EPYC), summing to 70 s.", "r²SCAN+rVV10 single point with band energies, 3 runs (cell with vacuum): from 2.3 min (32 atoms, 20 k-points, bands at 20 k-points) to 22 min (64 atoms, 15 k-points, bands at 17 k-points) on 16 vCPUs, summing to 32 min.", "r²SCAN+rVV10 single point with band energies (8 atoms, 75 k-points, bands at 1 k-point): 14 s on 4 vCPUs (AMD EPYC).", "HSE06 single point with band energies (8 atoms, 75 k-points, bands at 1 k-point): 34 s on 16 vCPUs (AMD EPYC).", "HSE06 single point, 3 runs: from 34 s (8 atoms, 75 k-points) to 20 min (24 atoms, 9 k-points, cell with vacuum) on 16 vCPUs, summing to 36 min.", "HSE06 single point (48 atoms, 6 k-points, cell with vacuum): 35 min on 32 vCPUs (AMD EPYC).", "Together these used 65 vCPU-hours.", "These runs were for 4 cuts of its faces together."]}}